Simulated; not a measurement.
{"material": "amorphous In₃₉Sn₃₉Ga₂₂ oxide", "nominal_atomic_percent": {"Ga": 8.16, "In": 14.47, "O": 62.89, "Sn": 14.47}, "how_its_cells_were_made": "The learned potential PET-MAD-S 1.6 cooled 6 melts of about 97 atoms (starting temperature 3600 to 4200 K) at 79 to 91 K/ps, with its pressure corrected to DFT's, to 45% of their starting temperature, and then to 300 K in a few ps. VASP, in r²SCAN+rVV10 without spin, then relaxed each glass's atoms and volume at 0 K. Springs kept the hot anions from pairing. So fast a quench leaves more disorder than a real glass has, and the composition may really crystallise or unmix.", "cell": "Number 1 of 6. One cell's values scatter about the glass's.", "atoms_in_the_cell": {"Ga": 8, "In": 14, "O": 61, "Sn": 14}, "structure": {"method": "A learned potential's quench, last relaxed in r²SCAN+rVV10 by our DFT code.", "cubic_cell_side_angstrom": 10.727, "positions_angstrom": {"Ga": [[0.34, 5.85, 9.58], [6.58, 5.22, 7.61], [6.3, 2.43, 6.18], [1.45, 3.41, 6.79], [4.14, 9.38, 5.99], [0.81, 3.89, 1.35], [5.38, 7.78, 8.53], [3.3, 4.92, 1.97]], "In": [[7.62, 4.89, 4.18], [2.53, 2.11, 3.85], [8.15, 7.73, 10.04], [6.21, 2.74, 9.77], [7.99, 10.65, 1.42], [2.57, 7.92, 0.56], [4.03, 10.05, 3.0], [3.48, 4.99, 9.24], [9.57, 2.24, 3.04], [5.76, 7.43, 1.62], [0.73, 9.88, 2.66], [9.78, 7.81, 6.68], [4.18, 4.61, 5.22], [9.85, 2.59, 9.91]], "O": [[5.73, 9.56, 1.7], [7.73, 1.3, 5.74], [9.02, 1.44, 8.29], [3.97, 6.48, 1.49], [1.97, 0.06, 4.22], [1.17, 1.42, 10.06], [4.63, 3.13, 6.62], [2.66, 3.66, 0.78], [3.36, 0.01, 1.06], [9.19, 3.52, 4.65], [3.56, 2.86, 9.14], [2.05, 6.26, 10.19], [2.16, 3.64, 5.12], [8.39, 6.91, 5.31], [0.37, 6.99, 8.1], [10.53, 3.62, 7.51], [7.68, 9.18, 4.17], [0.97, 2.33, 2.49], [5.54, 4.61, 9.01], [6.65, 6.85, 3.42], [6.91, 6.39, 0.32], [2.28, 4.89, 7.52], [6.81, 4.26, 2.14], [9.53, 6.24, 10.5], [5.91, 5.79, 5.89], [0.49, 4.12, 10.17], [5.57, 8.61, 6.84], [9.63, 0.1, 3.15], [0.6, 6.67, 5.55], [5.0, 2.28, 0.72], [3.87, 6.81, 8.04], [1.52, 5.39, 2.44], [3.84, 0.31, 9.29], [8.03, 3.66, 10.07], [7.49, 1.55, 2.58], [6.2, 3.35, 4.54], [10.53, 9.31, 5.4], [4.4, 8.29, 10.31], [6.85, 0.64, 10.39], [6.14, 1.43, 7.98], [4.83, 8.76, 4.4], [8.27, 8.58, 1.4], [9.07, 9.47, 9.46], [0.61, 9.92, 8.05], [7.5, 3.74, 6.97], [4.42, 1.31, 3.4], [3.12, 6.44, 5.01], [7.09, 6.86, 8.26], [9.69, 3.56, 1.43], [0.91, 9.26, 0.58], [6.44, 9.18, 9.28], [8.96, 5.77, 2.68], [2.45, 8.44, 2.71], [4.08, 3.89, 3.21], [2.44, 8.87, 6.41], [8.28, 9.52, 6.86], [10.65, 7.96, 3.06], [4.3, 0.43, 6.07], [2.01, 1.59, 7.03], [10.36, 1.17, 5.65], [9.63, 0.79, 0.39]], "Sn": [[5.1, 10.18, 10.58], [8.26, 4.96, 0.9], [0.12, 10.41, 9.88], [2.15, 6.84, 6.89], [5.76, 2.62, 2.64], [1.16, 10.59, 6.26], [9.17, 2.63, 6.51], [6.46, 7.75, 5.25], [3.95, 1.52, 7.66], [7.67, 10.66, 8.47], [3.01, 1.77, 0.03], [8.69, 7.67, 3.15], [8.88, 10.48, 5.13], [1.51, 6.89, 3.79]]}}, "density": {"method": "The volume that VASP's r²SCAN+rVV10 gave after the learned potential's quench.", "known_error": "It was 4% from the measured density (root mean square) in 45 oxide glasses and dense films.", "g_per_cm3": 6.46}, "thermal_conductivity": {"method": "Calculated by the harmonic theory of Allen and Feldman, in r²SCAN+rVV10 without spin, by our plane-wave PAW DFT code. That relaxed the cell's atoms again at its volume, to 0.003 eV/Å, and found its force constants by perturbation theory, at 500 eV and Γ. They were interpolated to 4×4×4 wavevectors, with the long-ranged forces of the Born charges. A mode's diffusivity sums its couplings to the others by the heat flux, and we gave that sum's delta function a Gaussian's standard deviation of 1.1 meV, which is four spacings of the lower half of the modes. The modes have Bose–Einstein statistics, and the structure is frozen at every temperature. Anharmonicity, the long free paths of sound waves, any electrons' heat and a film's interfaces are left out.", "known_error": "It usually reads low, and it failed its check on films. For about 55 bulk oxide glasses at room temperature, it gave a median 0.8 of the measured value, and 0.65 to 1.1 for eight in ten. About a quarter of those were measured as diffusivities, which we multiplied by our own heat capacities. For 19 oxide and nitride films the median was 0.8 too, but that range was 0.5 to 1.6, and it predicted the changes between one laboratory's films no better than assuming none. In–Zn and In–Ga–Zn oxides read 0.45 to 0.75, and no oxide of Hf or Zr could be checked. Other temperatures are nearly unchecked, and the cold values can be much lower still, as Si₃N₄'s was at 100 K.", "at_300_k_w_per_m_k": 0.814, "along_x_y_and_z_at_300_k_w_per_m_k": [0.828, 0.841, 0.774], "by_temperature_w_per_m_k": {"100 K": 0.456, "150 K": 0.599, "200 K": 0.698, "250 K": 0.766, "300 K": 0.814, "400 K": 0.874, "500 K": 0.907, "600 K": 0.926}}, "dielectric_response": {"method": "Perturbation theory in r²SCAN+rVV10 by our DFT code, on a shifted 2×2×2 mesh, with the ions' part from the harmonic modes at Γ. One soft mode can dominate that part in a cell.", "known_error": "These weren't themselves checked against measurements. In 356 oxide cells both constants were a median 2% above those of a method in VASP, whose static constant erred by about 25% against measured oxides. That one was 1.6 to 1.8 times too high for five of nine films with much La or Zr, and only 0.4 to 0.6 of the four highest measured constants, those of Nb₂O₅, SrTa₂O₆, LaLuO₃ and a bismuth borate.", "electronic_dielectric_constant": 4.25, "static_dielectric_constant": 14.8, "mean_born_charges_e": {"Ga": 3.0, "In": 3.35, "O": -2.09, "Sn": 4.06}}, "run_times": ["r²SCAN+rVV10 relaxation, perturbation theory with a field and Allen–Feldman sums in our DFT code (97 atoms): 530 s on 16 vCPUs (AMD EPYC)."]}